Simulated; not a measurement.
{"series": "recombinative desorption, as the site changes (reaction: H* + H* → H₂(g); crystal: Si; face: (001)-2×1; cover of the other sites: H; a guest atom: with one P atom just under the site)", "what_changes": "the site", "about": "These values are gathered from the members' own records, and the series may have further members that aren't given here. A pair of members is compared in the methods that have both. The methods disagree on it if two put it in opposite orders, each by more than any stated margin, and it's otherwise too close to tell if one is within that margin. Signs are counted likewise. A percentage is null where the mean size is within the margin. Agreement between methods doesn't show that they're right.", "quantities": [{"quantity": "the barrier from the lowest earlier minimum on the surface to the saddle, in eV", "methods_and_checks": ["Plane-wave PAW DFT on slabs in the DFT code, with no zero-point terms. A learned potential proposed the structures, r²SCAN+rVV10 converged them, and any other method is a single point on those. This sort of step missed our check against measurements. Against 6 measured barriers to the desorption of H₂ from Si, Ge and diamond, and of HCl and HBr from Ge, with zero-point terms added and the lowest of our mechanisms for each, r²SCAN+rVV10 was off by 0.33 eV on average (15% of their mean size), and too high in 4. On the same structures the error was 0.34 eV (15%) in HSE06-D3(BJ), 0.43 eV (19%) in rev-vdW-DF2, 0.49 eV (21%) in RPBE. Of 8 differences over 0.3 eV between those cases, r²SCAN+rVV10 had the right sign in 8, and was off by 0.63 eV (39%) on average. Most of the references rest on desorption peaks with an assumed prefactor, and are uncertain by about 15%. The largest misses, on diamond, are each for one mechanism. RPBE has no dispersion term, so can put a state that dispersion binds, as it does a large adsorbed molecule, far too high. The methods' agreement is therefore also counted without it."], "members": [{"member": "at neighbouring atoms of two dimers in one row (Si–H and Si–H)", "note": "The program warned of one of its states in HSE06-D3(BJ).", "r²SCAN+rVV10": 1.71, "HSE06-D3(BJ)": 1.79, "rev-vdW-DF2": 1.55, "RPBE": 1.5}, {"member": "at the two atoms of one dimer (Si–H and Si–H)", "note": "The program warned of one of its states in HSE06-D3(BJ).", "r²SCAN+rVV10": 2.3, "HSE06-D3(BJ)": 2.38, "rev-vdW-DF2": 2.11, "RPBE": 2.06}], "agreement": {"margin": 0.03, "all methods but RPBE": {"on_each_member's_sign": {"agree": 2, "disagree": 0}, "on_each_pair's_order": {"agree": 1, "disagree": 0}}, "all methods": {"on_each_member's_sign": {"agree": 2, "disagree": 0}, "on_each_pair's_order": {"agree": 1, "disagree": 0}}, "HSE06-D3(BJ) against r²SCAN+rVV10": {"on_each_member's_sign": {"agree": 2, "disagree": 0}, "on_each_pair's_order": {"agree": 1, "disagree": 0}, "mean_difference": 0.08, "mean_absolute_difference_as_percent_of_the_mean_size": 4.0, "mean_absolute_difference_in_changes_between_members_as_percent_of_their_mean_size": 0.0}, "rev-vdW-DF2 against r²SCAN+rVV10": {"on_each_member's_sign": {"agree": 2, "disagree": 0}, "on_each_pair's_order": {"agree": 1, "disagree": 0}, "mean_difference": -0.175, "mean_absolute_difference_as_percent_of_the_mean_size": 8.7, "mean_absolute_difference_in_changes_between_members_as_percent_of_their_mean_size": 5.1}, "RPBE against r²SCAN+rVV10": {"on_each_member's_sign": {"agree": 2, "disagree": 0}, "on_each_pair's_order": {"agree": 1, "disagree": 0}, "mean_difference": -0.225, "mean_absolute_difference_as_percent_of_the_mean_size": 11.2, "mean_absolute_difference_in_changes_between_members_as_percent_of_their_mean_size": 5.1}}}, {"quantity": "the largest rise on the whole way from the reactants to the products, any desorption included, in eV", "methods_and_checks": ["Plane-wave PAW DFT on slabs in the DFT code, with no zero-point terms. A learned potential proposed the structures, r²SCAN+rVV10 converged them, and any other method is a single point on those. This sort of step missed our check against measurements. Against 6 measured barriers to the desorption of H₂ from Si, Ge and diamond, and of HCl and HBr from Ge, with zero-point terms added and the lowest of our mechanisms for each, r²SCAN+rVV10 was off by 0.33 eV on average (15% of their mean size), and too high in 4. On the same structures the error was 0.34 eV (15%) in HSE06-D3(BJ), 0.43 eV (19%) in rev-vdW-DF2, 0.49 eV (21%) in RPBE. Of 8 differences over 0.3 eV between those cases, r²SCAN+rVV10 had the right sign in 8, and was off by 0.63 eV (39%) on average. Most of the references rest on desorption peaks with an assumed prefactor, and are uncertain by about 15%. The largest misses, on diamond, are each for one mechanism. RPBE has no dispersion term, so can put a state that dispersion binds, as it does a large adsorbed molecule, far too high. The methods' agreement is therefore also counted without it."], "members": [{"member": "at neighbouring atoms of two dimers in one row (Si–H and Si–H)", "note": "The program warned of one of its states in HSE06-D3(BJ).", "r²SCAN+rVV10": 1.71, "HSE06-D3(BJ)": 1.79, "rev-vdW-DF2": 1.55, "RPBE": 1.5}, {"member": "at the two atoms of one dimer (Si–H and Si–H)", "note": "The program warned of one of its states in HSE06-D3(BJ).", "r²SCAN+rVV10": 2.3, "HSE06-D3(BJ)": 2.38, "rev-vdW-DF2": 2.11, "RPBE": 2.06}], "agreement": {"margin": 0.03, "all methods but RPBE": {"on_each_member's_sign": {"agree": 2, "disagree": 0}, "on_each_pair's_order": {"agree": 1, "disagree": 0}}, "all methods": {"on_each_member's_sign": {"agree": 2, "disagree": 0}, "on_each_pair's_order": {"agree": 1, "disagree": 0}}, "HSE06-D3(BJ) against r²SCAN+rVV10": {"on_each_member's_sign": {"agree": 2, "disagree": 0}, "on_each_pair's_order": {"agree": 1, "disagree": 0}, "mean_difference": 0.08, "mean_absolute_difference_as_percent_of_the_mean_size": 4.0, "mean_absolute_difference_in_changes_between_members_as_percent_of_their_mean_size": 0.0}, "rev-vdW-DF2 against r²SCAN+rVV10": {"on_each_member's_sign": {"agree": 2, "disagree": 0}, "on_each_pair's_order": {"agree": 1, "disagree": 0}, "mean_difference": -0.175, "mean_absolute_difference_as_percent_of_the_mean_size": 8.7, "mean_absolute_difference_in_changes_between_members_as_percent_of_their_mean_size": 5.1}, "RPBE against r²SCAN+rVV10": {"on_each_member's_sign": {"agree": 2, "disagree": 0}, "on_each_pair's_order": {"agree": 1, "disagree": 0}, "mean_difference": -0.225, "mean_absolute_difference_as_percent_of_the_mean_size": 11.2, "mean_absolute_difference_in_changes_between_members_as_percent_of_their_mean_size": 5.1}}}, {"quantity": "the reaction energy, in eV", "methods_and_checks": ["Plane-wave PAW DFT on slabs in the DFT code, with no zero-point terms. A learned potential proposed the structures, r²SCAN+rVV10 converged them, and any other method is a single point on those. This sort of step missed our check against measurements. Against 6 measured barriers to the desorption of H₂ from Si, Ge and diamond, and of HCl and HBr from Ge, with zero-point terms added and the lowest of our mechanisms for each, r²SCAN+rVV10 was off by 0.33 eV on average (15% of their mean size), and too high in 4. On the same structures the error was 0.34 eV (15%) in HSE06-D3(BJ), 0.43 eV (19%) in rev-vdW-DF2, 0.49 eV (21%) in RPBE. Of 8 differences over 0.3 eV between those cases, r²SCAN+rVV10 had the right sign in 8, and was off by 0.63 eV (39%) on average. Most of the references rest on desorption peaks with an assumed prefactor, and are uncertain by about 15%. The largest misses, on diamond, are each for one mechanism. RPBE has no dispersion term, so can put a state that dispersion binds, as it does a large adsorbed molecule, far too high. The methods' agreement is therefore also counted without it."], "members": [{"member": "at neighbouring atoms of two dimers in one row (Si–H and Si–H)", "note": "The program warned of one of its states in HSE06-D3(BJ).", "r²SCAN+rVV10": 1.29, "HSE06-D3(BJ)": 1.27, "rev-vdW-DF2": 1.12, "RPBE": 0.93}, {"member": "at the two atoms of one dimer (Si–H and Si–H)", "note": "The program warned of one of its states in HSE06-D3(BJ).", "r²SCAN+rVV10": 1.28, "HSE06-D3(BJ)": 1.26, "rev-vdW-DF2": 1.11, "RPBE": 0.92}], "agreement": {"margin": 0.03, "all methods but RPBE": {"on_each_member's_sign": {"agree": 2, "disagree": 0}, "on_each_pair's_order": {"agree": 0, "disagree": 0, "too_close_to_tell": 1}}, "all methods": {"on_each_member's_sign": {"agree": 2, "disagree": 0}, "on_each_pair's_order": {"agree": 0, "disagree": 0, "too_close_to_tell": 1}}, "HSE06-D3(BJ) against r²SCAN+rVV10": {"on_each_member's_sign": {"agree": 2, "disagree": 0}, "on_each_pair's_order": {"agree": 0, "disagree": 0, "too_close_to_tell": 1}, "mean_difference": -0.02, "mean_absolute_difference_as_percent_of_the_mean_size": 1.6, "mean_absolute_difference_in_changes_between_members_as_percent_of_their_mean_size": null}, "rev-vdW-DF2 against r²SCAN+rVV10": {"on_each_member's_sign": {"agree": 2, "disagree": 0}, "on_each_pair's_order": {"agree": 0, "disagree": 0, "too_close_to_tell": 1}, "mean_difference": -0.17, "mean_absolute_difference_as_percent_of_the_mean_size": 13.2, "mean_absolute_difference_in_changes_between_members_as_percent_of_their_mean_size": null}, "RPBE against r²SCAN+rVV10": {"on_each_member's_sign": {"agree": 2, "disagree": 0}, "on_each_pair's_order": {"agree": 0, "disagree": 0, "too_close_to_tell": 1}, "mean_difference": -0.36, "mean_absolute_difference_as_percent_of_the_mean_size": 28.0, "mean_absolute_difference_in_changes_between_members_as_percent_of_their_mean_size": null}}}]}